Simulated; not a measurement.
{"formula": "HfTiS6", "space_group": "Pm", "property": "effective masses", "method": {"name": "r²SCAN+rVV10 without spin–orbit coupling or phonons, as the bare bands' conductivity masses, averaged over each edge's carriers at 300 K", "program": "The DFT code and BoltzTraP2 26.3.1"}, "notes": ["The layers lie in the ab plane.", "A carrier's mass is the harmonic mean over directions.", "The distance to the next band is the least at one k-point, among the states within 0.1 eV of the edge.", "Coordinates of k are in the reciprocal axes of the conventional cell."], "caution": "Some of these results are doubtful; see the notes after them.", "structure": {"cell": {"a": 5.057, "b": 3.504, "c": 8.9, "beta": 97.42}, "sites": [["Hf", "1a", 0, 0, 0], ["Ti", "1b", 0.4307, 0.5, 0.693], ["S", "1a", 0.1906, 0, 0.5274], ["S", "1a", 0.4762, 0, 0.8937], ["S", "1a", 0.5918, 0, 0.525], ["S", "1b", 0.2493, 0.5, 0.1775], ["S", "1b", 0.8384, 0.5, 0.1812], ["S", "1b", 0.952, 0.5, 0.7899]], "relaxed_in": "r²SCAN+rVV10", "starting_structure": "a calculated one from the Open Quantum Materials Database"}, "values": {"electron_mass_mₑ": 0.98, "electron_masses_by_direction_mₑ": {"along b": 0.4, "at 3° from a": 2.0, "at 3° from the normal to the ab plane": 10}, "electron_mass_within_layers_mₑ": 0.67, "electron_density_of_states_mass_mₑ": 1.6, "effective_density_of_conduction_states_at_300_K_per_cm3": 5.2e+19, "conduction_bottom_at": "zone-boundary point k = (0, 0, 0.5)", "distance_to_the_next_conduction_band_eV": 0.68, "hole_mass_mₑ": 0.86, "hole_masses_by_direction_mₑ": {"at 2° from a": 0.45, "along b": 0.83, "at 2° from the normal to the ab plane": 14}, "hole_mass_within_layers_mₑ": 0.58, "hole_density_of_states_mass_mₑ": 1.8, "effective_density_of_valence_states_at_300_K_per_cm3": 6e+19, "valence_top_at": "Γ", "distance_to_the_next_valence_band_eV": 0.02}, "ground_state": {"method": "r²SCAN+rVV10", "program": "dft", "energy_above_hull_meV_per_atom": 11, "magnetic_order": "none"}, "notes_on_the_results": {"notes": ["The gap of these bands, 0.85 eV, is well under HSE06's with spin–orbit coupling, 1.46, so their edges may be other states than the real ones, or have other shapes.", "The remaining notes are on the crystal's structure and ground state.", "At its size, the gap in r²SCAN+rVV10 is typically 20 to 40% too narrow, by our tests, and can be under half the real one."], "on_the_method": {"known_error": "These bands' gap is far from HSE06's, which our tests don't cover, and a light band's mass can then be off by a factor of two or more."}}, "run_times": {"this_property": ["r²SCAN+rVV10 single point with band energies, 5 runs (8 atoms, 150 k-points): from 10 s (bands at 256 k-points) to 15 s (bands at 320 k-points) on 16 vCPUs (AMD EPYC), summing to 63 s.", "BoltzTraP2, band interpolation and Boltzmann transport (8 atoms, 5 bands, 575 irreducible k-points): 5 s on 4 vCPUs (AMD EPYC).", "Together these used 17 vCPU-minutes."]}}